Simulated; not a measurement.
{"property": "migration barrier of a dopant or an impurity", "host": "Ge", "host_structure": "diamond-cubic", "guest": "V", "defect": "interstitial V", "charge": 1, "unpaired_electrons": 4, "choice_of_charge": "A rough first look in r²SCAN tried the charges +2, +1 and 0, and set aside 0, for which it had no lowest form that held its carriers. This one was taken as the lowest of the rest over part of the gap. It needn't be the stable one at a given Fermi level.", "definition": "The highest point of the lowest path that was found on which the guest can travel without end in at least one direction, counted from the defect's lowest form (a form is a relaxed local minimum), at a fixed charge and spin. As for diffusion in equilibrium, the path needn't pass through that form, though a guest that starts there has to get out of it first. The guest may take a host atom's site while that atom stays beside it (within 3.3 Å for the lowest form, unless the path has a lower one, and about 4.7 Å on the way, or 0.3 Å more in the larger cell). It leaves out the energy to form the defect, and any trapping at others.", "method": "Plane-wave PAW DFT in our DFT code, on the host's r²SCAN lattice, with the supercell fixed and all atoms free. Forms were relaxed from many starts and joined by climbing-image elastic bands, in r²SCAN at 420 eV, in 64 sites with 2×2×2 k-points. The search then went on from its low forms and hops in 216 sites with one mean-value k-point. In all it took 41 relaxations and 11 bands in r²SCAN. r²SCAN's barrier is from single points on the deciding structures, at 520 eV with 2×2×2 k-points. HSE06's adds to each of those the change from r²SCAN to HSE06 in the 64-site cell, where both relaxed the forms and the bands. HSE06 had no search of its own. The number of unpaired electrons was held, and a path on which it changes could be lower. A charged cell has a uniform background, and no correction, which would nearly cancel in a barrier. There is no zero-point, thermal, spin–orbit or added dispersion term.", "known_errors": "Against measured barriers of interstitials, r²SCAN missed 13 in covalent semiconductors, mostly silicon, by 0.11 eV on average (at worst 0.75 too low); 5 of H, Li and He in TiO₂, SnO₂ and In₂O₃ by 0.42 eV on average (at worst 1.15 too low); and 10 loosely measured ones, most in nitrides, by 0.43 eV on average (at worst 1.15 too low). HSE06 did about as well. None was of a halogen or in HfO₂, ZrO₂ or Al₂O₃, and a measured barrier can include trapping or be along a harder direction. The search can miss a lower form or path. A second one, with other random starts and twice the effort, moved 3 of 97 barriers by over 0.1 eV. VASP, on the same structures, came within 0.02 eV of 18 r²SCAN barriers of closed-shell defects in hosts with a gap, on average, and 0.11 at worst.", "migration_barrier_eV": {"r2SCAN": 0.66, "HSE06": 0.69}, "r2SCAN_barrier_is_for_travel": "in all three dimensions", "directions": {"about": "These are r²SCAN's as relaxed, and those by extent count from form A. Directions and planes are in the conventional cell, and stand for their equivalents, which together may span more dimensions than one path does. All but the lowest had a lighter search, and so are upper bounds.", "r2SCAN_barriers_by_extent_of_travel_eV": {"in all three dimensions": 0.64}}, "path": {"about": "Structures and energies here are r²SCAN's as relaxed, before the final single points, and energies count from form A. A letter stands for all of a form's copies by symmetry, and a hop may be taken either way. Up to five of the lowest forms are listed, with those on the path. Other atoms than those named may lie well off their sites.", "forms": {"A": {"r2SCAN_energy_eV": 0.0, "is": "V between the sites. Nearest to the guest are 4 Ge at 2.55 to 2.60 Å and 6 Ge at 2.82 to 2.93 Å."}}, "hops": [{"hop": 1, "between": ["A", "A"], "largest_moves": "V by 2.5 Å", "r2SCAN_energies_along_it_eV": [0.0, 0.31, 0.64, 0.49, 0.07, 0.02], "is_the_highest": true, "its_moments_or_occupations_change_on_the_way": true}], "a_sequence_of_hops_that_repeats": [1], "at_the_highest_saddle": "Nearest to the guest are 6 Ge at 2.48 to 2.54 Å."}, "r2SCAN_as_relaxed_by_sites_in_the_supercell_eV": {"64": 0.65, "216": 0.64, "64, for the larger cell's form and saddle": 0.65}, "structures": {"about": "The cells are the host's r²SCAN ones. The atoms are those within 4.5 Å of the guest, in Å from it, as r²SCAN relaxed them. The saddle needn't lie beside the lowest form.", "space_group": "Fd-3m (227)", "conventional_cell_ang": [[5.675, 0.0, 0.0], [0.0, 5.675, 0.0], [0.0, 0.0, 5.675]], "supercell_ang": [[0.0, -17.025, 0.0], [-17.025, 0.0, 0.0], [0.0, 0.0, -17.025]], "lowest_form": ["V 0.00 0.00 0.00", "Ge 1.46 1.46 1.50", "Ge 1.44 -1.54 -1.48", "Ge -1.55 1.45 -1.47", "Ge -1.54 -1.51 1.46", "Ge 2.82 -0.04 0.00", "Ge -0.05 2.83 0.01", "Ge -0.05 -0.04 -2.86", "Ge -0.05 -0.03 2.87", "Ge -0.05 -2.91 -0.01", "Ge -2.93 -0.03 0.00"], "highest_saddle": ["V 0.00 0.00 0.00", "Ge -2.25 0.74 -0.74", "Ge 2.25 -0.74 0.74", "Ge -0.71 2.30 0.80", "Ge 0.72 -2.30 -0.80", "Ge -0.72 -0.80 -2.30", "Ge 0.72 0.80 2.30", "Ge 2.10 2.10 -2.10", "Ge -2.10 -2.10 2.10", "Ge -3.59 -0.71 0.71", "Ge 0.72 0.70 -3.59", "Ge 0.72 3.59 -0.70", "Ge 3.59 0.71 -0.71", "Ge -0.72 -3.59 0.71", "Ge -0.72 -0.71 3.59"]}, "warnings_in_any_run_including_those_set_aside": {"cutoff_below_recommended": "The cutoff of 420 eV is below the recommended 500 eV.", "changed_orbitals": "An atom's p, d or f electrons moved to other orbitals or atoms between two SCF runs.", "neb_electronic_states": "The barrier may be based on energies from two different electronic states.", "neb_end_point": "The last end point has a residual force of 0.0873 eV/Å, so the barrier from this end point is underestimated."}, "run_times": ["a first look at one charge, with several r²SCAN relaxations side by side, in our DFT code (65 atoms): 1,226 s on 16 vCPUs (AMD EPYC).", "a stretch of the search, which is many r²SCAN relaxations and elastic bands, in our DFT code, 4 runs (65 to 217 atoms): 2,680 to 6,603 s each on 32 vCPUs (AMD EPYC, Intel Xeon).", "r²SCAN single point, in our DFT code, 4 runs (65 atoms): 84 to 118 s each on 16 vCPUs (AMD EPYC).", "r²SCAN single point, at the higher cutoff and on the finer mesh, in our DFT code, 2 runs (217 atoms): 625 to 785 s each on 32 vCPUs (AMD EPYC).", "relaxations in r²SCAN and then in HSE06, in our DFT code (65 atoms): 934 s on 16 vCPUs (AMD EPYC).", "relaxations in r²SCAN and then in HSE06, in our DFT code (65 atoms): 924 s on 32 vCPUs (AMD EPYC).", "elastic bands in r²SCAN and then in HSE06, with their ends' relaxations, in our DFT code, 2 runs (65 atoms): 2,784 to 6,229 s each on 32 vCPUs (AMD EPYC, Intel Xeon).", "HSE06 single point, in our DFT code (65 atoms): 695 s on 16 vCPUs (AMD EPYC)."]}